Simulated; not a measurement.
{"material": "amorphous Si₁₅Sn₉Se₇₆", "family": "selector and phase-change alloys", "design": {"base": "Se", "second": "Si", "second_percent": 15, "third": "Sn", "third_percent": 9, "fourth": null, "fourth_percent": 0}, "nominal_atomic_percent": {"Se": 76.0, "Si": 15.0, "Sn": 9.0}, "method": "One cell of this glass, which learned potentials quenched from the melt and DFT then relaxed. One cell's values scatter about the glass's. The melts were cooled under a load, which was chosen to bring six trial glasses near their measured densities. So fast a quench leaves more disorder than a real glass has, and the composition may really crystallise or unmix. VASP then calculated the cells in r²SCAN+rVV10 at one k-point, without spin. A cell counts as relaxed if no force is over 0.15 eV/Å. A learned potential proposes how the ions follow a strain or a field, and directions in which it slides are pinned. That can leave one cell's modulus a fifth too high. The moduli are Voigt's averages, an upper bound. Neighbours are counted within 0.4 Å of the sum of their covalent radii but not across four-membered rings, and their means are over the atoms. The mean bond length averages each kind of bond's median. The formation energy is from the elements' crystals and molecules, whose runs had their own cutoff and k-meshes, with no correction. The electrons' responses are plain r²SCAN's. The spectrum is of independent electrons on a finer mesh, with the empty bands raised by HSE06's shift. Tauc's line is fitted where α is 100,000 to 400,000 per cm. The index is at 1550 nm, from that spectrum alone. The index leaves out the defects' absorption, below the Tauc gap or under 0.25 eV in r²SCAN. A nearly gapless cell's index can be a fifth from the others'.", "check_against_measurements": {"summary": "Against measurements on chalcogenide films and glasses, this method's mean error, and its root-mean-square error in a change, were: density 3% low and 4% (32 cases, and 1 with no value); Young's modulus 14% low and 20% (32 cases); index 7% high and 11% (18 cases); dielectric constant κ 4% high and 24% (8 cases, and 2 with no value); Tauc gap 22% low and 29% (27 cases). Over amorphous materials of all sorts, they were 1% high and 2% for 50 bond lengths, and 1% high and 13% for 53 coordination numbers. Between like materials the Tauc gap did no better than predicting no change. There were too few cases to judge dielectric constant κ. No formation energy or thermal conductivity was compared.", "properties": {"density": {"bar": "met", "least_change_taken_as_resolved": "10%"}, "Young's modulus": {"bar": "missed, with an error in a change of 20%, against a bar of 13% and 44% for predicting no change", "least_change_taken_as_resolved": "22%"}, "refractive index": {"bar": "missed, with an error in a change of 11%, against a bar of 3.5% and 22% for predicting no change", "least_change_taken_as_resolved": "13%"}, "mean bond length": {"bar": "missed, with an error in a change of 2.7% among films, against a bar of 2% and 22% for predicting no change", "least_change_taken_as_resolved": "4%"}, "mean coordination number": {"bar": "missed, with an error in a change of 13% (15% among films), against a bar of 10% and 69% for predicting no change", "least_change_taken_as_resolved": "17%"}}, "failed": {"Tauc gap, between like materials": "an error in a change of 29%, against a bar of 9% and 24% for predicting no change"}}, "atoms_in_the_cell": {"Se": 76, "Si": 15, "Sn": 9}, "density_g_per_cm3": 4.047, "youngs_modulus_gpa": 13.337, "mean_coordination": 2.5, "mean_bond_length_angstrom": 2.39, "formation_energy_ev_per_atom": -0.236, "refractive_index": 2.476, "tauc_gap_ev": 1.343, "bulk_modulus_gpa": 10.792, "shear_modulus_gpa": 5.153, "hse06_gap_between_levels_at_gamma_ev": 0.356, "failures": ["It gave no response to a field. Its gap in r²SCAN is under 0.25 eV, which is too narrow for a finite field."], "structure_from_the_learned_potential": {"cubic_cell_side_angstrom": 14.405, "positions_angstrom": {"Se": [[7.589, 3.962, 0.287], [12.604, 12.712, 6.015], [13.034, 13.403, 10.241], [4.864, 11.293, 0.227], [1.834, 11.715, 2.37], [11.581, 3.245, 4.172], [7.038, 1.047, 12.171], [8.093, 0.366, 1.159], [4.66, 3.952, 11.488], [12.778, 7.672, 11.533], [4.583, 10.762, 8.766], [9.816, 3.371, 14.175], [4.391, 8.484, 6.336], [2.165, 2.132, 8.798], [10.705, 6.758, 11.999], [3.405, 8.091, 1.372], [5.621, 8.06, 12.803], [10.102, 4.677, 7.746], [12.002, 1.11, 1.596], [11.916, 3.856, 11.059], [9.389, 2.696, 3.504], [4.458, 0.37, 6.985], [7.969, 9.337, 9.809], [9.468, 8.283, 13.308], [4.774, 1.885, 0.742], [0.955, 0.923, 0.802], [1.724, 6.033, 13.159], [3.652, 7.672, 9.694], [0.988, 3.76, 10.067], [0.351, 6.905, 3.076], [12.34, 5.585, 0.651], [6.069, 4.866, 4.195], [3.552, 4.817, 7.285], [4.898, 14.002, 3.364], [0.055, 12.979, 8.41], [11.189, 11.792, 0.525], [6.662, 6.128, 8.73], [1.431, 7.493, 8.929], [3.215, 13.969, 12.72], [14.314, 5.321, 6.635], [7.081, 8.79, 1.673], [14.142, 0.78, 11.249], [11.313, 5.573, 4.311], [5.963, 9.506, 3.602], [8.246, 7.013, 5.605], [3.133, 13.275, 10.529], [11.694, 11.798, 4.016], [1.113, 2.715, 13.698], [11.1, 10.895, 11.207], [12.925, 9.563, 8.325], [7.378, 11.801, 5.647], [6.399, 2.429, 8.763], [1.071, 1.856, 4.57], [8.343, 4.532, 11.198], [8.058, 11.544, 12.847], [13.853, 9.274, 0.841], [10.661, 12.393, 7.348], [10.803, 14.38, 12.634], [2.896, 4.22, 2.237], [4.266, 3.438, 4.018], [0.571, 10.664, 8.587], [9.935, 1.407, 9.652], [9.79, 8.291, 8.696], [14.312, 13.469, 14.2], [7.649, 13.268, 9.279], [1.335, 13.962, 5.053], [8.419, 1.02, 6.214], [1.864, 10.142, 12.4], [11.214, 8.516, 2.807], [3.56, 11.461, 5.568], [0.755, 4.537, 3.044], [12.806, 1.952, 7.842], [2.4, 7.777, 5.276], [9.905, 13.303, 3.738], [4.868, 11.676, 10.872], [12.88, 8.655, 6.149]], "Si": [[3.609, 13.668, 5.193], [9.84, 1.842, 1.45], [1.923, 6.314, 6.996], [9.09, 13.273, 5.889], [6.874, 1.852, 14.31], [12.058, 13.847, 0.067], [6.667, 2.943, 10.961], [10.251, 12.189, 12.879], [9.122, 9.869, 11.698], [5.219, 9.065, 0.397], [12.463, 6.64, 2.67], [9.972, 3.675, 9.806], [8.658, 6.483, 7.75], [8.072, 0.913, 8.46], [13.443, 2.542, 9.94]], "Sn": [[3.539, 2.125, 12.925], [3.122, 7.952, 12.165], [5.616, 6.227, 6.376], [13.904, 7.195, 13.799], [10.427, 9.355, 5.316], [1.893, 9.99, 0.555], [5.839, 12.631, 7.492], [4.376, 11.515, 2.866], [0.618, 2.866, 6.876]]}}, "structure_relaxed_by_dft": {"cubic_cell_side_angstrom": 14.54, "positions_angstrom": {"Se": [[7.568, 3.923, 0.155], [12.6, 12.414, 5.988], [12.985, 13.445, 10.301], [5.02, 11.813, 0.186], [1.697, 11.976, 2.326], [11.893, 3.217, 4.023], [7.07, 0.893, 12.304], [8.189, 0.39, 1.2], [4.65, 3.787, 11.641], [12.915, 7.358, 11.641], [4.853, 10.847, 9.169], [9.828, 3.41, 14.216], [4.428, 8.629, 6.848], [2.104, 2.357, 8.994], [10.794, 6.522, 12.125], [3.373, 8.46, 1.06], [5.834, 8.549, 12.988], [10.198, 4.573, 7.735], [12.099, 1.177, 1.371], [11.81, 3.627, 11.103], [9.635, 2.742, 3.475], [4.45, 0.064, 7.24], [8.308, 9.393, 9.725], [9.523, 8.141, 13.301], [4.82, 1.742, 0.755], [0.941, 0.662, 0.758], [1.741, 6.07, 13.33], [3.816, 7.616, 10.201], [0.725, 3.775, 10.279], [0.452, 7.17, 3.334], [12.495, 5.71, 0.853], [6.299, 5.48, 4.229], [3.667, 4.771, 7.307], [4.657, 14.364, 3.586], [14.354, 12.834, 8.47], [11.112, 11.959, 0.558], [6.908, 6.174, 8.66], [1.634, 7.158, 9.493], [2.888, 14.083, 12.617], [14.522, 5.441, 6.872], [6.843, 9.129, 2.039], [14.174, 0.705, 11.197], [11.749, 5.499, 4.489], [5.319, 9.913, 3.697], [8.779, 7.166, 5.543], [3.286, 13.908, 10.331], [11.553, 11.92, 3.932], [1.126, 2.648, 14.073], [11.37, 10.784, 11.445], [13.468, 9.176, 8.537], [7.504, 11.898, 5.264], [6.269, 2.157, 8.91], [1.275, 1.998, 4.689], [8.294, 4.39, 11.183], [8.173, 11.447, 12.793], [13.849, 9.417, 0.594], [10.611, 12.584, 7.362], [10.82, 14.371, 12.606], [3.145, 4.692, 2.198], [4.659, 3.869, 3.792], [0.716, 10.694, 8.84], [9.875, 1.274, 9.569], [10.126, 8.214, 8.75], [14.282, 13.495, 14.141], [7.892, 13.088, 8.85], [1.19, 14.237, 5.268], [8.26, 1.033, 6.156], [2.04, 10.373, 12.435], [11.683, 8.742, 3.2], [3.453, 11.519, 5.665], [1.069, 4.864, 3.247], [12.893, 1.95, 7.778], [2.361, 8.028, 5.871], [10.234, 13.885, 3.888], [5.186, 12.527, 10.705], [13.15, 8.875, 6.268]], "Si": [[3.431, 13.747, 5.411], [9.919, 1.906, 1.371], [2.015, 6.314, 7.361], [9.073, 13.451, 5.825], [6.902, 1.768, 14.428], [12.055, 13.953, 14.496], [6.634, 2.757, 11.072], [10.342, 12.168, 12.954], [9.334, 9.784, 11.727], [5.327, 9.562, 0.413], [12.755, 6.771, 2.862], [9.917, 3.534, 9.782], [8.917, 6.495, 7.693], [8.005, 0.753, 8.392], [13.409, 2.449, 9.942]], "Sn": [[3.478, 1.994, 13.13], [3.267, 8.123, 12.701], [5.531, 6.348, 6.52], [14.041, 7.17, 13.953], [10.513, 9.3, 5.676], [1.674, 10.322, 0.423], [5.791, 12.333, 7.189], [4.258, 12.015, 2.651], [0.602, 2.938, 6.978]]}}, "run_times": ["melt and quench on a learned NEP in LAMMPS, and an anneal on PET-MAD-S 1.6, 6 runs (100 atoms): 787 to 1,818 s each on 4 vCPUs (AMD EPYC, Intel Xeon).", "r²SCAN+rVV10 relaxation in VASP, 6 runs (100 atoms): 661 to 2,188 s each on 16 vCPUs (AMD EPYC).", "r²SCAN response to a field in VASP, 2 runs (100 atoms): 2,185 to 2,579 s each on 16 vCPUs (AMD EPYC).", "r²SCAN+rVV10 force constants in VASP, 2 runs (100 atoms): 715 to 790 s each on 16 vCPUs (AMD EPYC).", "r²SCAN+rVV10 elastic constants in VASP, 6 runs (100 atoms): 908 to 1,581 s each on 16 vCPUs (AMD EPYC).", "HSE06 levels in VASP, 4 runs (100 atoms): 181 to 250 s each on 16 vCPUs (AMD EPYC).", "r²SCAN optical spectrum in VASP, 4 runs (100 atoms): 663 to 875 s each on 16 vCPUs (AMD EPYC).", "r²SCAN response to a field in VASP, with no result, 2 runs: 99 to 142 s each on 16 vCPUs (AMD EPYC)."]}